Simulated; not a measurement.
{"formula": "Mo2B", "space_group": "I4/mcm", "property": "plasma frequency and Fermi velocity", "method": {"name": "r²SCAN", "program": "The DFT code and BoltzTraP2 26.3.1", "known_error": "In our tests on 28 metals, its plasma frequencies missed the measured ones by 13% in the median and were mostly too high, most of all in the magnets Fe and FeSn, at 1.7 and 2.6 times the measured."}, "notes": ["BoltzTraP2 interpolated the bands from 641 irreducible k-points. The sums over the Fermi surface are at 300 K, without spin–orbit coupling. The plasma frequency is Drude's, unscreened. All electrons are taken to have one mean free path λ, which isn't calculated. Correlations that make electrons heavier are left out."], "caution": "The crystal's structure or ground state is in some doubt; see the notes after the results.", "structure": {"cell": {"a": 5.539, "c": 4.748}, "sites": [["Mo", "8h", 0.1695, 0.6695, 0], ["B", "4a", 0, 0, 0.25]], "relaxed_in": "r²SCAN", "starting_structure": "a measured one from the Crystallography Open Database"}, "values": {"plasma_frequency_eV": 5.78, "rms_fermi_velocity_1e5_m_per_s": 4.88, "resistivity_times_mean_free_path_1e-16_ohm_m2": 7.87, "lowest_plasma_frequency_eV": 5.54, "highest_plasma_frequency_eV": 6.22, "resistivity_times_mean_free_path_along_best_axis_1e-16_ohm_m2": 6.57, "resistivity_times_mean_free_path_along_worst_axis_1e-16_ohm_m2": 8.73}, "ground_state": {"method": "r²SCAN", "program": "dft", "energy_above_hull_meV_per_atom": 24, "magnetic_order": "none"}, "notes_on_the_results": {"notes": ["The plasma frequency is 5.54 eV in the ab plane and 6.22 along c, with a root mean square of 5.78.", "The resistivity times λ is 8.73 × 10⁻¹⁶ Ω m² in the ab plane and 6.57 along c, with a harmonic mean of 7.87.", "The remaining notes are on the crystal's structure and ground state.", "Learned potentials relaxed some other structures of this formula and put them higher, and DFT didn't calculate them, so one may still be lower."]}, "run_times": {"this_property": ["r²SCAN single point with band energies, 4 runs (6 atoms, 9×9×9 k-mesh): from 6 s (bands at 102 k-points) to 12 s (bands at 244 k-points) on 4 vCPUs (AMD EPYC), summing to 36 s.", "r²SCAN single point with band energies (6 atoms, 9×9×9 k-mesh, bands at 641 k-points): 6 s on 16 vCPUs (Intel Xeon).", "BoltzTraP2, band interpolation and Boltzmann transport, 3 runs (6 atoms, 5 bands): from 6 s (102 irreducible k-points) to 11 s (641 irreducible k-points) on 4 vCPUs (AMD EPYC), summing to 24 s.", "Together these used 5.6 vCPU-minutes."]}}